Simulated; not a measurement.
{"formula": "Cs2S", "space_group": "Pnma", "property": "phonon spectrum", "method": {"name": "harmonic phonons by finite displacements in r²SCAN+rVV10", "program": "The DFT code for the forces and phonopy 4.13 for the interpolation, with our own scripts for the force constants and sums", "known_error": "In our tests of r²SCAN on insulators without moments, the highest optical frequency at Γ, without any longitudinal shift, was typically 1.3% from the measured one (91 crystals) and the entropy at 298 K 1.2% (62), with nine in ten within about 6 and 4%, but one soft polar mode was 30% too low."}, "notes": ["The force constants are from frozen waves at 8 distinct wavevectors, on a superlattice that is at least 10 Å across.", "The LO–TO splitting is from Born charges and ε∞ found by perturbation theory with r²SCAN.", "The optical frequencies at Γ are without the shift of the longitudinal modes.", "The sums over the modes are given whether or not the crystal survives to each temperature, and leave out anharmonicity and thermal expansion.", "An instability between the calculated wavevectors could be missed, as could a weak one to a uniform strain.", "The Debye temperature is that of a Debye spectrum with the same mean frequency, and can lie far from the usual one, which rests on the sound waves.", "The dispersion's lines are in the reciprocal axes of the conventional cell, and run from Γ up to the wave that doubles the primitive cell. A point with * is interpolated, which is least sure for the lowest branches, and can make a real mode imaginary. At ζ = 0 the longitudinal modes have their shift for that direction.", "Wavevectors q are in the reciprocal axes of the conventional cell.", "The remaining notes are on the crystal's structure and ground state.", "The gap in r²SCAN+rVV10 is typically 20 to 30% too narrow, by our tests."], "structure": {"cell": {"a": 8.416, "b": 5.356, "c": 10.377}, "sites": [["Cs", "4c", 0.0268, 0.25, 0.1769], ["Cs", "4c", 0.1495, 0.25, 0.5731], ["S", "4c", 0.2419, 0.25, 0.8897]], "relaxed_in": "r²SCAN+rVV10", "starting_structure": "a measured one from the Crystallography Open Database"}, "values": {"has_imaginary_modes": false, "highest_frequency_cm-1": 214, "optical_frequencies_at_gamma_cm-1": [32, 37, 39, 39, 44, 46, 46, 48, 54, 55, 59, 59, 62, 62, 62, 66, 67, 70, 74, 77, 80, 120, 122, 129, 134, 137, 139, 141, 153, 157, 160, 187, 187], "highest_longitudinal_frequency_at_gamma_cm-1": 214, "frequencies_at_zone_boundary_cm-1": {"q = (0, 0, 1/2)": [20, 20, 22, 22, 38, 38, 46, 46, 47, 47, 50, 50, 53, 53, 62, 62, 63, 63, 66, 66, 70, 70, 76, 76, 120, 120, 135, 135, 140, 140, 146, 146, 168, 168, 205, 205], "q = (1/2, 1/2, 0)": [24, 24, 24, 24, 43, 43, 43, 43, 48, 48, 48, 48, 55, 55, 55, 55, 70, 70, 70, 70, 81, 81, 81, 81, 125, 125, 125, 125, 154, 154, 154, 154, 170, 170, 170, 170], "q = (1/2, 0, 0)": [25, 25, 28, 28, 31, 31, 43, 43, 45, 45, 49, 49, 50, 50, 53, 53, 59, 59, 66, 66, 69, 69, 83, 83, 125, 125, 136, 136, 140, 140, 153, 153, 174, 174, 194, 194], "q = (1/2, 0, 1/2)": [26, 26, 28, 28, 36, 36, 40, 40, 46, 46, 48, 48, 53, 53, 59, 59, 63, 63, 65, 65, 68, 68, 71, 71, 125, 125, 137, 137, 139, 139, 146, 146, 178, 178, 198, 198], "q = (1/2, 1/2, 1/2)": [27, 27, 27, 27, 43, 43, 43, 43, 45, 45, 45, 45, 56, 56, 56, 56, 67, 67, 67, 67, 81, 81, 81, 81, 125, 125, 125, 125, 152, 152, 152, 152, 172, 172, 172, 172], "q = (0, 1/2, 1/2)": [33, 33, 39, 39, 41, 41, 43, 43, 45, 45, 47, 47, 56, 56, 58, 58, 66, 66, 69, 69, 77, 77, 77, 77, 125, 125, 126, 126, 148, 148, 151, 151, 160, 160, 181, 181], "q = (0, 1/2, 0)": [35, 35, 36, 36, 39, 39, 43, 43, 45, 45, 51, 51, 56, 56, 57, 57, 69, 69, 70, 70, 73, 73, 83, 83, 125, 125, 127, 127, 142, 142, 156, 156, 167, 167, 175, 175]}, "dispersion_cm-1": {"(ζ, 0, 0)": {"ζ = 0": [0, 0, 0, 32, 37, 39, 40, 44, 45, 46, 48, 54, 55, 59, 59, 62, 62, 63, 66, 67, 70, 74, 77, 80, 122, 129, 134, 137, 139, 141, 153, 157, 160, 174, 187, 201], "ζ = 1/4*": [13, 15, 20, 32, 34, 34, 42, 43, 46, 46, 48, 48, 55, 56, 57, 59, 61, 63, 64, 65, 69, 70, 80, 82, 123, 127, 134, 138, 138, 141, 152, 156, 165, 176, 189, 199], "ζ = 1/2": [25, 25, 28, 28, 31, 31, 43, 43, 45, 45, 49, 49, 50, 50, 53, 53, 59, 59, 66, 66, 69, 69, 83, 83, 125, 125, 136, 136, 140, 140, 153, 153, 174, 174, 194, 194]}, "(0, ζ, 0)": {"ζ = 0": [0, 0, 0, 32, 37, 39, 39, 44, 45, 46, 48, 54, 55, 59, 59, 62, 62, 66, 66, 67, 70, 74, 77, 80, 120, 122, 129, 134, 139, 141, 153, 157, 160, 187, 187, 202], "ζ = 1/4*": [19, 22, 33, 34, 37, 39, 43, 43, 44, 47, 50, 52, 55, 56, 60, 61, 65, 65, 69, 70, 74, 77, 79, 80, 123, 125, 125, 140, 141, 143, 146, 156, 160, 173, 178, 195], "ζ = 1/2": [35, 35, 36, 36, 39, 39, 43, 43, 45, 45, 51, 51, 56, 56, 57, 57, 69, 69, 70, 70, 73, 73, 83, 83, 125, 125, 127, 127, 142, 142, 156, 156, 167, 167, 175, 175]}, "(0, 0, ζ)": {"ζ = 0": [0, 0, 0, 32, 38, 39, 39, 44, 45, 46, 48, 54, 55, 59, 59, 62, 62, 63, 67, 68, 70, 74, 77, 80, 120, 122, 134, 135, 137, 139, 141, 153, 160, 187, 187, 214], "ζ = 1/4*": [10, 11, 21, 28, 32, 39, 43, 46, 46, 48, 48, 52, 57, 58, 58, 61, 62, 63, 65, 68, 71, 71, 74, 81, 119, 121, 134, 137, 139, 139, 141, 152, 162, 177, 196, 211], "ζ = 1/2": [20, 20, 22, 22, 38, 38, 46, 46, 47, 47, 50, 50, 53, 53, 62, 62, 63, 63, 66, 66, 70, 70, 76, 76, 120, 120, 135, 135, 140, 140, 146, 146, 168, 168, 205, 205]}}, "density_of_states": {"bin_width_cm-1": 20, "percent_of_modes": [2, 14, 26, 21, 3, 0, 12, 11, 7, 4, 0]}, "mean_frequency_cm-1": 85, "mean_frequency_by_element_cm-1": {"Cs": 57, "S": 142}, "debye_temperature_of_the_mean_frequency_K": 163, "widest_gap_cm-1": 36, "branch_groups": [{"branches": 24, "range_cm-1": [0, 83], "kinetic_energy_percent": {"Cs": 95}}, {"branches": 12, "range_cm-1": [119, 214], "kinetic_energy_percent": {"S": 90}}], "zero_point_energy_meV_per_atom": 15.8, "vibrational_free_energy_meV_per_atom": {"50 K": 13, "100 K": 3, "200 K": -34, "298 K": -82, "600 K": -274, "1000 K": -589}, "vibrational_entropy_J_per_K_mol_atoms": {"50 K": 13.1, "100 K": 26.3, "200 K": 42.2, "298 K": 51.8, "600 K": 69.1, "1000 K": 81.8}, "isochoric_heat_capacity_J_per_K_mol_atoms": {"50 K": 15.9, "100 K": 21.5, "200 K": 23.9, "298 K": 24.5, "600 K": 24.8, "1000 K": 24.9}, "isochoric_specific_heat_at_298_K_J_per_g_K": 0.247, "mean_on_site_force_constant_N_per_m": {"Cs": 31, "S": 41}, "rms_displacement_along_one_axis_at_298_K_Å": {"Cs": 0.178, "S": 0.17}, "rms_displacement_along_one_axis_at_0_K_Å": {"Cs": 0.052, "S": 0.067}, "rms_displacement_by_axis_at_298_K_Å": {"Cs": {"a": 0.187, "b": 0.176, "c": 0.17}, "S": {"a": 0.181, "b": 0.163, "c": 0.164}}}, "ground_state": {"method": "r²SCAN+rVV10", "program": "dft", "energy_above_hull_meV_per_atom": 0, "magnetic_order": "none"}, "notes_on_the_results": {"notes": ["The zone's boundary is listed only where a wave doubles the cell. The softest mode there has 90% of its kinetic energy on Cs, and moves the atoms mostly along b. Cs moves furthest."]}, "run_times": {"this_property": ["r²SCAN+rVV10 single point, 13 runs (12 atoms, 32 k-points): 17 to 23 s each on 4 vCPUs (AMD EPYC), summing to 4.6 min.", "r²SCAN+rVV10 single point, 38 runs (24 atoms, 16 k-points): 9 to 18 s each on 16 vCPUs (AMD EPYC), summing to 8.6 min.", "r²SCAN DFPT permittivity and Born charges with their ground state (12 atoms, 36 k-points, further k-points of its own for the field's response): 14 s on 16 vCPUs (AMD EPYC).", "phonopy, phonon spectrum and thermal properties from given force constants (12 atoms): 2 s on 4 vCPUs (AMD EPYC).", "phonopy, phonon density of states from given force constants (12 atoms): 2 s on 4 vCPUs (AMD EPYC).", "phonopy, phonon dispersion from given force constants (12 atoms): 2 s on 4 vCPUs (AMD EPYC).", "Together these used 2.7 vCPU-hours."]}}